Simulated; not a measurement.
{"formula": "CoGeOSe", "space_group": "Pca2_1", "property": "refractive index and optical absorption", "method": {"name": "r²SCAN by independent particles, moved to HSE06's gap, without excitons, local fields, phonons or spin–orbit coupling", "program": "dft", "known_error": "We have no test on magnets, and in our tests on 54 other crystals with direct gaps over 1.2 eV, it missed the refractive index measured below the gap by 3% on average."}, "notes": ["The onsets share the error of HSE06's gap. In our tests on 44 magnetic insulators of 3d metals, HSE06 missed the measured gap, mostly an edge of absorption, by 0.7 eV on average, and was usually too wide.", "The remaining notes are on the crystal's structure and ground state.", "r²SCAN can choose the wrong magnetic order, or give one to a crystal that really has none.", "r²SCAN puts the magnetic metals Cr, Fe and Co too low in energy beside many of their compounds, so this crystal's energy above the hull may be too high."], "caution": "Some of these results are doubtful; see the notes after them.", "values": {"refractive_index_at_long_wavelengths": 2.64, "electronic_permittivity": 6.99, "refractive_index_at_589_nm": 3.1, "refractive_index_at_589_nm_by_polarisation": {"along a": 3.18, "along b": 2.86, "along c": 3.24}, "birefringence_at_long_wavelengths": 0.217, "birefringence_at_589_nm": 0.38, "abbe_number": null, "onset_of_direct_absorption_at_1_per_μm_eV": 2.13, "onset_above_band_gap_eV": 0.17, "onset_of_direct_absorption_at_10_per_μm_eV": 2.54, "direct_absorption_at_589_nm_per_μm": 0.61, "efficiency_of_an_ideal_solar_cell_0.5_μm_thick_by_direct_absorption_percent": 18.7}, "structure": {"cell": {"a": 7.875, "b": 6.827, "c": 5.565}, "sites": [["Co", "4a", 0.0957, 0.1546, 0], ["Ge", "4a", 0.106, 0.613, 0.1048], ["O", "4a", 0.0251, 0.413, 0.8973], ["Se", "4a", 0.0998, 0.1186, 0.4282]], "relaxed_in": "r²SCAN", "starting_structure": "a calculated one from the Open Quantum Materials Database"}, "ground_state": {"method": "r²SCAN", "program": "dft", "energy_above_hull_meV_per_atom": 234, "magnetic_order": "antiferromagnetic"}, "notes_on_the_results": {"notes": ["Every transition is moved up by 1.10 eV, which makes the least direct gap 2.02 eV, as in HSE06. The band gap in HSE06 is 1.96 eV, and without phonons nothing is absorbed between the two.", "The transition across r²SCAN's least direct gap is weak: its Kane energy 2|p|²/m is 0.02 eV, as a mean over polarisations (0.00 along a, 0.00 along b and 0.04 along c). The first transition at that point whose mean Kane energy is 1 eV or more lies 2.34 eV higher.", "The polarisations' onsets lie close together: their spread, from where one reaches 1 per μm to where all do, is 0.02 eV.", "Up to 9 eV, the mean ε₂, smoothed by 0.1 eV, has peaks of 6.5 at 3.3 eV and 7.3 at 5.4 eV.", "Light of 589 nm lies above the direct gap, so the index there is the real part of a complex one, which we haven't tested and which can change fast with the wavelength. The mean index rises by 0.3419 from 656 to 486 nm, for an Abbe number of 6.2, which doesn't count, since the crystal absorbs at or near those wavelengths.", "Sunlight (AM1.5G) offers 15.4 mA/cm² above the band gap of 1.96 eV, of which a film 500 nm thick on a mirror, with no reflection at its front, absorbs 12.3 by direct transitions. With only the radiative loss of a perfect absorber with that gap, a film's efficiency would be 18.7%. That is as uncertain as the absorption near the edge.", "The shift exceeds the gap that it corrects, so the strength of the absorption near the edge is uncertain. Where that absorption is strong, the index is uncertain too, even at long wavelengths. In a magnet one shift for all transitions is crude, and those within an ion's own shell, which colour many such crystals, are missing. Its magnetic order, with its orbitals, has less symmetry than the given structure, and so adds to any difference between polarisations. Domains, or warmth, would average that part out.", "The order of its spins splits polarisations that the given structure makes alike, so the spread of the onsets is unsure, and the birefringence may owe something to that order.", "The remaining notes are on the crystal's structure and ground state.", "In its magnetic order, a distortion shifts atoms by up to 0.01 Å, which is averaged out in the structure that is given.", "Without a U, the gap in r²SCAN of a compound with moments on an open d shell can be several times too narrow."]}, "run_times": {"this_property": ["HSE06 single point with band energies (32 atoms, 16 k-points, bands at 4 k-points, spin-polarised): 2.2 min on 32 vCPUs (AMD EPYC).", "r²SCAN single point with independent-particle optics (32 atoms, 75 k-points, 369 bands, k·p interpolation between the k-points, spin-polarised): 4.9 min on 16 vCPUs (AMD EPYC).", "r²SCAN single point with independent-particle optics (32 atoms, 75 k-points, 1 k-point for the optics, 84 empty bands, spin-polarised): 4.1 min on 16 vCPUs (AMD EPYC).", "Together these used 3.6 vCPU-hours."]}}